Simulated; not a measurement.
{"formula": "CaAu(SeO3)2", "space_group": "C2/c", "property": "relaxed structure and formation energy", "method": {"name": "r²SCAN", "program": "dft", "known_error": "On oxides and halides in our tests, it missed measured formation enthalpies by 0.07 eV per atom and volumes by 1% on average. Its competing phases and elements may have used any of our builds. Put on one zero, their energies agreed within 0.13 meV per atom in nine of ten, but about one magnetic run in fifty ended in another state."}, "notes": ["The values with spin–orbit coupling rest on a further run, with no atom moved and the spins started along c. All the others leave it out.", "The hull is built from a list of measured and predicted phases of these elements, in the same method. Most of those were relaxed by a learned potential and then loosely by DFT, which in a few left the potential's cell as it was.", "In our tests the cohesive energies of 22 transition metals missed by 0.4 eV per atom on average, and a compound carries its elements' errors in proportion.", "A label such as O1 counts that element's sites, in the structure's order.", "The formation energy is relative to fcc Ca, fcc Au, trigonal Se and O₂ molecules.", "Our list of phases has no other structure of this formula, so none was compared.", "Its gap is called direct or indirect in the zone of the magnetic cell, which is twice as large as the crystal's primitive cell and folds its bands.", "r²SCAN can choose the wrong magnetic order, or give one to a crystal that really has none."], "caution": "Some of these results are doubtful; see the notes after them.", "structure": {"cell": {"a": 7.767, "b": 5.279, "c": 14.977, "beta": 87.44}, "sites": [["Ca", "4e", 0, 0.0725, 0.25], ["Au", "4a", 0, 0, 0], ["Se", "8f", 0.134, 0.5024, 0.3916], ["O", "8f", 0.042, 0.2987, 0.0977], ["O", "8f", 0.0313, 0.2101, 0.878], ["O", "8f", 0.2007, 0.4333, 0.2873]], "relaxed_in": "r²SCAN", "before_relaxation": {"source": "a guess, made by putting other elements into a known structure and scaling its cell", "space_group": "C2/c", "cell": {"a": 7.89, "b": 5.106, "c": 14.922, "beta": 90.53}, "sites": [["Ca", "4e", 0, 0.0469, 0.25], ["Au", "4a", 0, 0, 0], ["Se", "8f", 0.144, 0.498, 0.4056], ["O", "8f", 0.0256, 0.2921, 0.0826], ["O", "8f", 0.0448, 0.2078, 0.8959], ["O", "8f", 0.1935, 0.4413, 0.2998]]}}, "values": {"formation_energy_eV_per_atom": -1.212, "energy_above_hull_meV_per_atom": 88, "cohesive_energy_eV_per_atom": 3.97, "band_gap_eV": 1.07, "gap_is_direct": false, "least_direct_gap_eV": 1.1, "density_g_per_cm3": 5.32, "volume_Å3_per_atom": 15.34, "magnetic_order": "antiferromagnetic", "kind_of_order_is_decided_in_this_method": true, "net_moment_μB_per_formula_unit": 0.0, "formation_energy_with_spin_orbit_eV_per_atom": -1.21, "band_gap_with_spin_orbit_eV": 1.03, "dimensions_of_bonding": 3, "is_polar": false, "nearest_neighbours_Å": {"Se–O": 1.66, "Au–O": 2.14, "Ca–O": 2.45}, "neighbours": {"Ca": "8 O at 2.45 to 2.58 Å", "Au": "4 O (2 at 2.14 and 2 at 2.19 Å) [AuO₄ square, angles 79 to 101°]", "Se": "3 O (1 at 1.66, 1 at 1.73 and 1 at 1.74 Å) [SeO₃ trigonal pyramid]", "O1": "1 Se at 1.74 Å, 1 Au at 2.19 Å (Se–O–Au 112°) and 1 Ca at 2.58 Å", "O2": "1 Se at 1.73 Å, 1 Au at 2.14 Å (Se–O–Au 113°) and 1 Ca at 2.45 Å", "O3": "1 Se at 1.66 Å and 2 Ca at 2.48 and 2.54 Å"}, "shortest_distances_of_other_pairs_Å": {"Ca–Au": 3.76}, "lowest_mixture_of_other_formulas": [{"formula": "CaSeO4", "space_group": "Cmce", "share_of_atoms": 0.6, "formation_energy_eV_per_atom": -1.815, "structure_is_from": "the Materials Project"}, {"formula": "SeO2", "space_group": "P4_2/mbc", "share_of_atoms": 0.3, "formation_energy_eV_per_atom": -0.705, "structure_is_from": "the Materials Project"}, {"formula": "Au", "share_of_atoms": 0.1}], "energy_above_that_mixture_meV_per_atom": 88}, "notes_on_the_results": {"notes": ["DFT reaches this structure both by itself and after a learned potential has taken the relaxation's first steps. No distortion of lower symmetry was looked for, except any that an order of spins or orbitals brings, so the crystal may be unstable against one.", "Through its 8 O, Ca shares edges with 2 Au and 2 Se, and corners with 4 Ca and 4 Se. Through its 4 O, Au shares edges with 2 Ca, and corners with 4 Se. Through its 3 O, Se shares an edge with 1 Ca, and corners with 2 Ca and 2 Au.", "Without a U, the gap in r²SCAN of a compound with moments on an open d shell can be several times too narrow."]}, "run_times": {"relaxation_and_ground_state": ["The learned potential PET-MAD, first guess at the structure, which DFT may not use (20 atoms): 16 s on 4 vCPUs (AMD EPYC).", "r²SCAN single point, 3 runs (20 atoms): from 14 s to 21 s (both of those: 30 k-points, spin-polarised) on 4 vCPUs (AMD EPYC), summing to 49 s.", "r²SCAN single point, 17 runs (spin-polarised): from 8 s (20 atoms, 48 k-points, light settings) to 71 s (40 atoms, 64 k-points) on 16 vCPUs (AMD EPYC), summing to 5.3 min.", "r²SCAN relaxation, 2 runs (20 atoms, spin-polarised, 7 steps): 15 s (30 k-points) and 20 s (64 k-points) on 16 vCPUs (AMD EPYC).", "r²SCAN single point with band energies, 3 runs (40 atoms, spin-polarised): from 30 s (12 k-points, bands at 13 k-points) to 2.1 min (64 k-points, bands at 66 k-points) on 16 vCPUs (AMD EPYC), summing to 4.4 min.", "r²SCAN+SOC single point with band energies (40 atoms, 12 k-points, bands at 13 k-points): 82 s on 16 vCPUs (AMD EPYC).", "Together these used 3.2 vCPU-hours."]}}